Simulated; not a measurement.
{"formula": "K2Na3P3O10", "space_group": "C2/c", "property": "electronic permittivity and Born charges", "method": {"name": "HSE06 perturbation theory, with the ions held, on the structure from r²SCAN", "program": "dft", "known_error": "In our tests of HSE06 on 19 crystals without moments, the electronic permittivity was typically 2% from the measured one, and at worst 35% too low."}, "notes": ["The indices and the reflectance, at normal incidence, hold well below the gap and above the vibrations, and the polarisability is by Clausius and Mossotti's relation. A single permittivity is a mean over directions, and the single index and the reflectance follow from the mean electronic permittivity. The principal indices are listed lowest first, and the birefringence is their spread.", "Tensors have x along a and y in the plane of a and b, and a Born tensor is that of the atom at its site's listed position, with a row for each direction of the field. An element's sites are numbered in the structure's order.", "The structure's stability wasn't tested in HSE06.", "The remaining notes are on the crystal's structure and ground state.", "The gap in r²SCAN is typically 20 to 30% too narrow, by our tests."], "structure": {"cell": {"a": 9.813, "b": 5.587, "c": 18.608, "beta": 96.16}, "sites": [["K", "8f", 0.0946, 0.2235, 0.5774], ["Na", "4c", 0.25, 0.25, 0], ["Na", "8f", 0.2193, 0.1885, 0.8297], ["P", "4e", 0, 0.4044, 0.25], ["P", "8f", 0.0677, 0.2743, 0.399], ["O", "8f", 0.0457, 0.211, 0.3116], ["O", "8f", 0.0749, 0.2817, 0.0768], ["O", "8f", 0.1218, 0.4562, 0.7308], ["O", "8f", 0.1429, 0.4888, 0.9054], ["O", "8f", 0.1516, 0.062, 0.4288]], "relaxed_in": "r²SCAN", "starting_structure": "a measured one from the Crystallography Open Database"}, "values": {"electronic_permittivity": 2.21, "refractive_index": 1.49, "principal_refractive_indices": [1.476, 1.482, 1.497], "birefringence": 0.021, "reflectance_below_the_gap": 0.038, "electronic_polarisability_Å3_per_formula_unit": 17.4, "electronic_permittivity_tensor": [[2.2, 0, 0.01], [0, 2.18, 0], [0.01, 0, 2.24]], "born_charges_e": [{"site": "K", "mean": 1.17, "tensor": [[1.2, -0.02, -0.02], [-0.01, 1.23, 0.07], [-0.01, 0.04, 1.08]]}, {"site": "Na1", "mean": 1.19, "tensor": [[1.2, 0.01, 0.01], [0, 1.19, -0.03], [-0.01, 0.04, 1.17]]}, {"site": "Na2", "mean": 1.11, "tensor": [[1.19, -0.09, 0], [-0.04, 1.14, -0.07], [-0.01, -0.01, 1.02]]}, {"site": "P1", "mean": 3.14, "tensor": [[2.85, 0, 0], [0, 2.7, 0], [0.14, 0, 3.87]]}, {"site": "P2", "mean": 3.05, "tensor": [[2.93, -0.04, 0.08], [-0.04, 2.87, -0.37], [-0.02, -0.02, 3.36]]}, {"site": "O1", "mean": -1.67, "tensor": [[-0.91, 0.15, -0.21], [0.15, -1.23, 0.38], [-0.24, 0.49, -2.86]]}, {"site": "O2", "mean": -1.49, "tensor": [[-1.94, -0.01, 0.2], [0.01, -1.23, -0.05], [0.35, -0.02, -1.29]]}, {"site": "O3", "mean": -1.37, "tensor": [[-1.6, 0.33, 0.15], [0.38, -1.19, -0.07], [0.16, -0.06, -1.31]]}, {"site": "O4", "mean": -1.47, "tensor": [[-1.42, 0.33, -0.06], [0.32, -1.79, 0.01], [-0.11, 0.13, -1.21]]}, {"site": "O5", "mean": -1.51, "tensor": [[-1.47, 0.34, -0.14], [0.34, -1.74, 0.25], [-0.2, 0.34, -1.31]]}]}, "ground_state": {"method": "r²SCAN", "program": "dft", "energy_above_hull_meV_per_atom": 0, "magnetic_order": "none"}, "run_times": {"this_property": ["HSE06 single point (36 atoms, 9 k-points): 32 s on 16 vCPUs (Intel Xeon).", "HSE06 DFPT permittivity and Born charges with their ground state (36 atoms, 9 k-points, further k-points of its own for the field's response): 3.2 min on 32 vCPUs (Intel Xeon).", "Together these used 1.8 vCPU-hours."]}}